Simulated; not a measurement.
{"formula": "NiS2", "space_group": "Pa-3", "property": "relaxed structure and ground state", "method": {"name": "HSEsol", "program": "dft", "in_general": "The crystal is relaxed with density functional theory in a plane-wave PAW code, using HSEsol, a hybrid of PBEsol with a quarter of exact exchange at short range, with spin. DFT starts from a learned potential's guess (PET-MAD or PET-OMat) where that lies near the starting structure, and from the starting structure too where the guess goes far. A few collinear magnetic orders are tried wherever a moment survives, and the relaxation keeps the starting symmetry unless such an order lowers it. All this is at 0 K, for perfectly ordered crystals, without zero-point energy, spin–orbit coupling, a Hubbard U or long-range dispersion forces. Here r²SCAN relaxes each crystal first and searches its magnetic orders. HSEsol then relaxes it again on a coarser k-mesh, and its energy is corrected to the usual mesh by the change that r²SCAN shows between the two. In HSE06, where we tested it, that leaves an error of about 2 meV per atom in an insulator, and up to 20 in a metal. Where both functionals give a crystal no moments and a gap of over 0.15 eV, and r²SCAN shows that the coarser mesh displaces its structure, that is corrected in the same way.", "caveats": ["Elemental Ni's magnetic order and energy are in doubt, since its d orbitals have several states. In our tests in HSE06, a ferromagnet of lower symmetry lay 0.05 eV per atom below the cubic one that was compared.", "HSEsol keeps HSE06's screening length, which HSE06's authors chose partly by its agreement with 13 solids' measured band gaps, and this crystal may have been among them."]}, "notes": ["Elemental Ni's magnetic order and energy are in doubt, since its d orbitals have several states. In our tests in HSE06, a ferromagnet of lower symmetry lay 0.05 eV per atom below the cubic one that was compared."], "caution": "Some of these results are doubtful; see the notes after them.", "values": {"volume_Å3_per_atom": 15.11, "density_g_per_cm3": 4.5, "formation_energy_eV_per_atom": -0.645, "band_gap_eV": 2.01, "least_direct_gap_eV": 2.27, "magnetic_order": "antiferromagnetic", "net_spin_moment_μB_per_formula_unit": 0.0, "largest_atomic_spin_moment_μB": 1.46}, "structure": {"cell": {"a": 5.659}, "sites": [["Ni", "4a", 0, 0, 0], ["S", "8c", 0.3954, 0.3954, 0.3954]], "relaxed_in": "HSEsol", "starting_structure": "a measured one from the Crystallography Open Database", "before_relaxation": {"space_group": "Pa-3", "cell": {"a": 5.686}, "sites": [["Ni", "4a", 0, 0, 0], ["S", "8c", 0.3948, 0.3948, 0.3948]]}}, "measured": ["Measured at 295 K: a = 5.686 Å (Zeitschrift für Kristallographie 186, 213, 1989; COD 9008392). The relaxed volume is 1.4% smaller. In the measured cell, the relaxed fractional coordinates put every atom within 0.01 Å of its measured place."], "notes_on_the_results": {"notes": ["Relaxed NiS₂: space group Pa-3, 12 atoms in the primitive cell, 15.11 Å³ per atom, 4.50 g/cm³", "Neighbours: Ni has 6 S at 2.39 Å [NiS₆ octahedron, angles 86 to 94°]. S has 1 S at 2.05 Å and 3 Ni at 2.39 Å.", "Formation energy: −0.645 eV per atom, from ferromagnetic fcc Ni (space group Fm-3m) and orthorhombic S₈ (space group Fddd).", "Magnetism: antiferromagnetic, with no net moment. Spins are opposed in half of the Ni–Ni pairs at 4.00 Å and in all at 5.66 Å. The moments within atomic spheres, whose radii are about 0.4 of each atom's shortest bond and so grow with it, are Ni ±1.46; S ±0.13 and ±0.04 μB. r²SCAN searched the magnetic orders from eight collinear starts, and its best with opposed spins was then relaxed in HSEsol, as were parallel spins. In HSEsol it lies 47 meV per Ni below them. In r²SCAN itself, the best order with opposed spins lies 90 meV per Ni below parallel spins.", "The d or f electrons can settle in several states. Started from orbitals that a U had ordered, they end 6 meV per atom lower than from the usual start, before HSEsol moves any atom, and that state is given. The U itself isn't in the result.", "r²SCAN had relaxed the crystal to 15.39 Å³ per atom.", "In our tests HSE06 gave gaps of over 1 eV to several magnetic chalcogenides of V to Ni that may really be metals. So this one's gap may be false too, and its energy and structure are less sure than usual.", "Band gap (HSEsol): 2.01 eV, indirect. The least direct gap is 2.27 eV. That is in the zone of the magnetic cell, which is twice as large as the crystal's primitive cell and folds its bands. On this structure r²SCAN's gap is 0.51 eV, and its least direct gap is 0.78 eV."], "on_the_method": {"caveats": ["In our tests HSE06 gave gaps of over 1 eV to several magnetic chalcogenides of V to Ni that may really be metals. So this one's gap may be false too, and its energy and structure are less sure than usual."]}}, "run_times": {"this_calculation": ["r²SCAN single point, 9 runs: from 11 s (12 atoms, 54 k-points, spin-polarised) to 1.7 min (12 atoms, 432 k-points, spin-polarised) on 4 vCPUs, summing to 7.0 min.", "r²SCAN single point, 11 runs (spin-polarised): from 12 s (24 atoms, 5×5×5 k-mesh, light settings) to 87 s (24 atoms, 128 k-points, light settings) on 16 vCPUs, summing to 7.7 min.", "r²SCAN relaxation, 3 runs (spin-polarised): from 39 s (24 atoms, 4×4×4 k-mesh, 5 steps) to 96 s (12 atoms, 250 k-points, 7 steps) on 16 vCPUs (Intel Xeon), summing to 3.7 min.", "HSEsol single point, 3 runs (spin-polarised): from 2.4 min (12 atoms, 54 k-points) to 12 min (24 atoms, 3×3×3 k-mesh) on 16 vCPUs (Intel Xeon), summing to 24 min.", "PBEsol+U single point, 18 runs (spin-polarised): from 6 s to 2.7 min (both of those: 12 atoms, 3×3×3 k-mesh) on 4 vCPUs (Intel Xeon), summing to 14 min.", "PBEsol+U search for the lowest filling of the orbitals, 3 runs (spin-polarised, light settings): from 46 s (24 atoms, 2×2×2 k-mesh) to 3.5 min (12 atoms, 3×3×3 k-mesh) on 4 vCPUs (Intel Xeon), summing to 6.3 min.", "HSEsol single point, with its SCF unconverged, 2 runs (12 atoms, 54 k-points, spin-polarised): 76 to 93 s each on 16 vCPUs (Intel Xeon).", "HSEsol relaxation, 2 runs (spin-polarised, 4 steps): 7.8 min (12 atoms, 54 k-points) and 15 min (24 atoms, 3×3×3 k-mesh) on 16 vCPUs.", "r²SCAN single point with band energies, 3 runs (24 atoms, 5×5×5 k-mesh, spin-polarised): from 19 s (bands at 35 k-points) to 31 s (bands at 15 k-points) on 16 vCPUs (AMD EPYC), summing to 79 s.", "HSEsol single point with band energies, 2 runs (24 atoms, 3×3×3 k-mesh, bands at 3 k-points, spin-polarised): 3.6 to 6.5 min each on 16 vCPUs (AMD EPYC).", "Together these used 21 vCPU-hours."]}}